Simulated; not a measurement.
{"formula": "InAl2As3", "space_group": "Cc", "property": "lattice thermal conductivity", "of": {"temperature_K": 600}, "method": {"name": "the phonons' Boltzmann equation with three-phonon, four-phonon and isotope scattering, and wave-like tunnelling between branches, on forces from r²SCAN+rVV10", "program": "The DFT code, phono3py 4.13 and FourPhonon 1.3, with our own scripts for the force constants", "known_error": "In our test of r²SCAN near 300 K on 44 crystals that are bonded in three dimensions, it lay typically 13% above single crystals' measured values and 50% above polycrystals', and one in ten was off by a factor of 2."}, "notes": ["In and Al are ordered here on sites with like surroundings, over which a real sample may mix them at random. The conductivity is the ordered model's. Scattering by disorder is left out, so the disordered alloy's may be several times lower, above all where it mixes unlike masses.", "The conductivity is a mean over directions, for the perfect lattice as it is at 0 K, whether or not that survives to this temperature.", "The force constants were fitted to the forces in 142 randomly displaced supercells, with Born charges found by perturbation theory with r²SCAN.", "The strongest bonds set the cubic forces' share, which says little of a loosely held atom.", "The carriers' medians are weighted by the heat that each mode carries, and that of the free path needn't be the product of the other two. These medians follow whichever modes still carry the heat, so more scattering can raise them.", "Branches are counted from the lowest at each wavevector.", "The phonons' mesh has 810 wavevectors, and a listed mode's share of the heat is that of all its equivalent wavevectors together. The modes nearest Γ also stand for the longer waves that the mesh misses, so their shares, and those of the lowest frequencies, depend on the mesh. The four-phonon rates are sampled at random, so the lifetime and share of a mode that is scattered mostly that way can be far off.", "Tunnelling between branches is in the conductivity, and is left out of the shares of the heat and of the medians.", "The grains' walls are taken to scatter every phonon. The values by axis within one grain have the bulk crystal's tunnelling.", "An element's sites are numbered in the order in which the structure lists them.", "Wavevectors q are in the reciprocal axes of the conventional cell.", "The remaining notes are on the crystal's structure and ground state.", "The gap in r²SCAN+rVV10 is typically 20 to 30% too narrow, by our tests."], "values": {"conductivity_W_per_m_K": 8.9, "conductivity_by_axis_W_per_m_K": {"a": 9.6, "b": 8.1, "c": 8.9}, "principal_conductivities_W_per_m_K": [8.1, 8.8, 9.8], "isotopically_pure_conductivity_W_per_m_K": 8.9, "conductivity_in_100_nm_grains_W_per_m_K": 4.0, "conductivity_by_axis_within_one_100_nm_grain_W_per_m_K": {"a": 4.2, "b": 3.5, "c": 4.1}, "frequency_below_which_heat_is_carried_in_100_nm_grains_cm-1": {"50%": 58, "90%": 153}, "percent_of_heat_by_the_lowest_three_branches_in_100_nm_grains": 56, "lattice_thermal_diffusivity_mm2_per_s": 5.4, "isochoric_heat_capacity_MJ_per_m3_K": 1.66, "heat_carriers": {"median_free_path_nm": 160, "median_speed_km_per_s": 2.6, "median_lifetime_ps": 56, "percent_of_heat_capacity_that_carries_half_the_heat": 0.6}, "frequency_below_which_heat_is_carried_cm-1": {"50%": 40, "90%": 109}, "percent_of_heat_by_frequency_cm-1": {"0 to 20": 8, "20 to 40": 42, "40 to 60": 26, "60 to 80": 8, "80 to 100": 4, "100 to 120": 3, "120 to 140": 2, "140 to 160": 2, "over 160": 4}, "percent_of_heat_by_branch": {"1": 30, "2": 27, "3": 21, "4": 3, "5": 2, "6": 1, "7 to 36": 16}, "modes_that_carry_the_most_heat": [{"branch": 3, "at": "q = (0, 1/5, 0)", "equivalent_wavevectors": 2, "frequency_cm-1": 29, "speed_km_per_s": 5.2, "lifetime_ps": 120, "percent_of_heat": 2.5}, {"branch": 3, "at": "q = (0, 1/5, 1/9)", "equivalent_wavevectors": 4, "frequency_cm-1": 39, "speed_km_per_s": 4.8, "lifetime_ps": 76, "percent_of_heat": 2.2}, {"branch": 1, "at": "q = (1/9, 1/5, 0)", "equivalent_wavevectors": 4, "frequency_cm-1": 21, "speed_km_per_s": 3.1, "lifetime_ps": 180, "percent_of_heat": 2.1}, {"branch": 3, "at": "q = (1/9, 1/5, 0)", "equivalent_wavevectors": 4, "frequency_cm-1": 39, "speed_km_per_s": 4.9, "lifetime_ps": 69, "percent_of_heat": 2.1}, {"branch": 1, "at": "q = (0, 1/5, 1/9)", "equivalent_wavevectors": 4, "frequency_cm-1": 20, "speed_km_per_s": 3.0, "lifetime_ps": 170, "percent_of_heat": 2.0}, {"branch": 3, "at": "q = (0, 0, 1/9)", "equivalent_wavevectors": 2, "frequency_cm-1": 31, "speed_km_per_s": 5.4, "lifetime_ps": 88, "percent_of_heat": 1.9}, {"branch": 3, "at": "q = (1/9, 0, 0)", "equivalent_wavevectors": 2, "frequency_cm-1": 31, "speed_km_per_s": 5.5, "lifetime_ps": 80, "percent_of_heat": 1.7}, {"branch": 2, "at": "q = (1/9, 0, 0)", "equivalent_wavevectors": 2, "frequency_cm-1": 15, "speed_km_per_s": 2.7, "lifetime_ps": 320, "percent_of_heat": 1.7}], "heat_capacity_weighted_anharmonic_linewidth_percent_of_frequency": 0.98, "cubic_forces_at_classical_thermal_displacements_percent_of_harmonic": 24, "four_phonon_percent_of_heat_carrying_phonons_scattering": 19, "tunnelling_percent_of_conductivity": 2}, "structure": {"cell": {"a": 7.094, "b": 12.304, "c": 7.09, "beta": 109.35}, "sites": [["In", "4a", 0, 0.0862, 0], ["Al", "4a", 0.0007, 0.2534, 0.5007], ["Al", "4a", 0.0006, 0.4172, 1], ["As", "4a", 0.1075, 0.4178, 0.3675], ["As", "4a", 0.1329, 0.2605, 0.8693], ["As", "4a", 0.1367, 0.0926, 0.3901]], "relaxed_in": "r²SCAN+rVV10", "starting_structure": "a calculated one from the Alexandria database"}, "ground_state": {"method": "r²SCAN+rVV10", "program": "dft", "energy_above_hull_meV_per_atom": 3, "magnetic_order": "none"}, "notes_on_the_results": {"notes": ["The direction of the lowest principal value lies along b.", "The conductivity would be 28% higher without four-phonon scattering, and 1% lower in the relaxation-time approximation.", "Our own correction for the longest sound waves, which phono3py's mesh samples poorly, gives 14% of the conductivity.", "Tunnelling isn't calculated again for the mean values without four-phonon scattering, with one isotope of each element and in grains, but is held at 0.15 W/(m K).", "By the fitted force constants, the lowest optical mode at Γ is 57 cm⁻¹, moving the atoms mostly along a, with 51% of its kinetic energy on In and 43% on As (24% on As1); and the lowest mode of the waves that double the cell, at q = (0, 0, 1/2), is 48 cm⁻¹, with 48% of its kinetic energy on As (19% on As3 and 16% on As2) and 43% on In.", "A separate calculation of its harmonic spectrum, by frozen waves, found no imaginary mode at its own wavevectors."]}, "run_times": {"this_property": ["Drawing of randomly displaced supercells: 1 s on 4 vCPUs (AMD EPYC).", "r²SCAN+rVV10 single point, 146 runs: from 8 s (36 atoms, 6 k-points) to 39 s (60 atoms, 12 k-points) on 16 vCPUs (AMD EPYC), summing to 46 min.", "r²SCAN DFPT permittivity and Born charges with their ground state (12 atoms, 60 k-points, 6×6×6 k-mesh for the density and further k-points of its own for the field's response): 7 s on one H100 GPU.", "phono3py and FourPhonon, phonon Boltzmann transport with three-phonon scattering and randomly sampled four-phonon processes, after a fit of force constants to given forces (12 atoms, 810 three-phonon q-points): 8.4 min on 16 vCPUs (Intel Xeon).", "Together these used 15 vCPU-hours and 7 s of an H100."]}}